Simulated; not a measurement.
{"formula": "K3PaSn2S6", "space_group": "C2/m", "property": "refractive index and optical absorption", "method": {"name": "r²SCAN+rVV10 by independent particles, moved to HSE06's gap, without excitons, local fields, phonons or spin–orbit coupling", "program": "dft", "known_error": "In our tests on 54 crystals with direct gaps over 1.2 eV, it missed the refractive index measured below the gap by 3% on average, while Abbe numbers were about a quarter too high, and absorption near the edge was often only half the measured."}, "notes": ["If p, d or f levels of Pa form a band edge, spin–orbit coupling mixes them, which can brighten a weak or forbidden transition, though not one that parity forbids, and can shrink the spread between polarisations. r²SCAN+rVV10 misplaces the f levels of Pa, so the transitions from or to them are unreliable.", "The onsets share the error of HSE06's gap. In our three tests on gaps that end in an empty f level, HSE06 without spin–orbit coupling lay 0 to 1.1 eV above the measured optical gap.", "Coordinates of k are in the reciprocal axes of the conventional cell.", "The remaining notes are on the crystal's structure and ground state.", "Few compounds of Pa have been made, so a missing competing phase is likelier than usual.", "The gap in r²SCAN+rVV10 is typically 20 to 30% too narrow, by our tests.", "With spin–orbit coupling a gap in r²SCAN+rVV10 is usually too narrow, so it needn't be nearer the real one than the gap without."], "caution": "Some of these results are doubtful; see the notes after them.", "values": {"refractive_index_at_long_wavelengths": 2.48, "electronic_permittivity": 6.13, "refractive_index_at_589_nm": 2.69, "refractive_index_at_589_nm_by_polarisation": {"perpendicular to the ab plane": 2.37, "along b": 2.83, "along a": 2.83}, "birefringence_at_long_wavelengths": 0.328, "birefringence_at_589_nm": 0.46, "abbe_number": null, "onset_of_direct_absorption_at_1_per_μm_eV": 2.6, "onset_above_band_gap_eV": 0.53, "onset_of_direct_absorption_at_10_per_μm_eV": 3.02, "direct_absorption_at_589_nm_per_μm": 0, "efficiency_of_an_ideal_solar_cell_0.5_μm_thick_by_direct_absorption_percent": 9.3}, "structure": {"cell": {"a": 7.24, "b": 12.52, "c": 7.479, "beta": 108.74}, "sites": [["K", "2a", 0, 0, 0], ["K", "4g", 0, 0.3246, 0], ["Pa", "2d", 0, 0.5, 0.5], ["Sn", "4h", 0, 0.1653, 0.5], ["S", "4i", 0.2609, 0, 0.7071], ["S", "8j", 0.2228, 0.3454, 0.7049]], "relaxed_in": "r²SCAN+rVV10", "starting_structure": "a calculated one from the Alexandria database"}, "ground_state": {"method": "r²SCAN+rVV10", "program": "dft", "energy_above_hull_meV_per_atom": 0, "magnetic_order": "none"}, "notes_on_the_results": {"notes": ["Every transition is moved up by 0.87 eV, which makes the least direct gap 2.17 eV, as in HSE06. The band gap in HSE06 is 2.06 eV, and without phonons nothing is absorbed between the two.", "The transition across r²SCAN+rVV10's least direct gap, at the zone-boundary point k = (0, 0, 0.5), is forbidden or nearly so: its Kane energy 2|p|²/m is under 0.01 eV. The first transition at that point whose mean Kane energy is 1 eV or more lies 2.10 eV higher.", "Direct absorption that is under 1 per μm, but can still matter in a thick piece, begins at the least direct gap of 2.17 eV.", "Some polarisation reaches 1 per μm at 2.57 eV, and at 2.69 eV all of them do, a spread of 0.12 eV. The first polarisation lies along a and the last perpendicular to the ab plane, 90° apart.", "Up to 9 eV, the mean ε₂, smoothed by 0.1 eV, has peaks of 2.1 at 3.2 eV, 12 at 4.2 eV, 10 at 6.0 eV and 9.2 at 6.9 eV.", "The mean index rises by 0.2535 from 656 to 486 nm, for an Abbe number of 6.7, which doesn't count, since the crystal absorbs at or near those wavelengths.", "Sunlight (AM1.5G) offers 13.2 mA/cm² above the band gap of 2.06 eV, of which a film 500 nm thick on a mirror, with no reflection at its front, absorbs 5.8 by direct transitions. With only the radiative loss of a perfect absorber with that gap, a film's efficiency would be 9.3%.", "Spin–orbit coupling, which is left out, narrows the least direct gap by 0.11 eV, and may move the onsets by as much. The absorption at 589 nm could then be much stronger."]}, "run_times": {"this_property": ["HSE06 single point with band energies (12 atoms, 60 k-points, bands at 5 k-points): 3.5 min on 16 vCPUs (Intel Xeon).", "r²SCAN+rVV10 single point with independent-particle optics (12 atoms, 60 k-points, 30-point k-mesh for the optics, 122 bands, k·p interpolation between the k-points): 40 s on 4 vCPUs (AMD EPYC).", "r²SCAN+rVV10 single point with independent-particle optics (12 atoms, 60 k-points, 1 k-point for the optics, 31 empty bands): 50 s on 4 vCPUs (Intel Xeon).", "Together these used 61 vCPU-minutes."]}}